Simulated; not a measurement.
{"material": "amorphous Ti₅₅Ge₃₇Al₈ oxide", "family": "optical oxide films and glasses", "design": {"base": "Ti", "second": "Ge", "second_percent": 37, "third": "Al", "third_percent": 8, "fourth": null, "fourth_percent": 0}, "nominal_atomic_percent": {"Al": 2.7, "Ge": 12.5, "O": 66.22, "Ti": 18.58}, "method": "The learned potential PET-MAD-S 1.6 cooled 6 melts of about 101 atoms (starting temperature 3300 to 3500 K) at 72 to 77 K/ps, with its pressure corrected to DFT's, to 45% of their starting temperature, and then to 300 K in a few ps. r²SCAN+rVV10 then relaxed each glass's atoms and volume at 0 K. Springs kept the hot anions from pairing. So fast a quench leaves more disorder than a real glass has, and the composition may really crystallise or unmix. VASP then calculated the cells in r²SCAN+rVV10 at one k-point, without spin. A cell counts as relaxed if no force is over 0.15 eV/Å. A learned potential proposes how the ions follow a strain or a field, and directions in which it slides are pinned. That can leave one cell's modulus a fifth too high. The moduli are Voigt's averages, an upper bound. Neighbours are counted within 1.32 times the cation's usual distance to its three nearest anions, and their means are over the cations. The mean bond length averages each kind of bond's median. The formation energy is from the elements' crystals and molecules, whose runs had their own cutoff and k-meshes, with no correction. The electrons' responses are plain r²SCAN's. The spectrum is of independent electrons on a finer mesh, with the empty bands raised by HSE06's shift. Tauc's line is fitted where α is 30,000 to 200,000 per cm, and no gap is given where it ends well below the cells' lowest transitions. The index is at 633 nm, from ε∞ in a finite field, with that spectrum's dispersion.", "check_against_measurements": {"summary": "Against measurements on dense films and bulk glasses of oxides and oxynitrides, this method's mean error, and its root-mean-square error in a change, were: density 1% low and 5% (45 cases); Young's modulus 18% low and 21% (29 cases); index 1% high and 3% (34 cases); dielectric constant κ 3% low and 37% (76 cases); Tauc gap 13% low and 23% (31 cases, and 1 with no value). Over amorphous materials of all sorts, they were 1% high and 2% for 50 bond lengths, and 1% high and 13% for 53 coordination numbers. No formation energy or thermal conductivity was compared.", "properties": {"density": {"bar": "met", "least_change_taken_as_resolved": "12%"}, "Young's modulus": {"bar": "missed, with an error in a change of 21% (23% among films), against a bar of 11% and 64% for predicting no change", "least_change_taken_as_resolved": "26%"}, "refractive index": {"bar": "missed, with an error in a change of 4.1% among films, against a bar of 3.5% and 19% for predicting no change", "least_change_taken_as_resolved": "7%"}, "dielectric constant κ": {"bar": "missed, with an error in a change of 37% (45% among films), against a bar of 15% and 90% for predicting no change", "least_change_taken_as_resolved": "57%"}, "Tauc gap": {"bar": "missed, with an error in a change of 23%, against a bar of 9% and 39% for predicting no change", "least_change_taken_as_resolved": "26%"}, "mean bond length": {"bar": "missed, with an error in a change of 2.7% among films, against a bar of 2% and 22% for predicting no change", "least_change_taken_as_resolved": "4%"}, "mean coordination number": {"bar": "missed, with an error in a change of 13% (15% among films), against a bar of 10% and 69% for predicting no change", "least_change_taken_as_resolved": "17%"}}}, "density_g_per_cm3": {"mean": 3.935, "standard_error": 0.046, "cells": 6}, "youngs_modulus_gpa": {"mean": 95.984, "standard_error": 2.598, "cells": 6}, "refractive_index": {"mean": 2.058, "standard_error": 0.015, "cells": 4}, "static_dielectric_constant": {"mean": 14.984, "standard_error": 0.799, "cells": 4}, "tauc_gap_ev": {"mean": 4.239, "standard_error": 0.091, "cells": 4}, "mean_coordination": {"mean": 4.941, "standard_error": 0.054, "cells": 6}, "mean_bond_length_angstrom": {"mean": 1.866, "standard_error": 0.007, "cells": 6}, "formation_energy_ev_per_atom": {"mean": -2.679, "standard_error": 0.01, "cells": 6}, "reuss_lower_bound_on_youngs_modulus_gpa": 86.687, "neighbours": {"Al": {"O": {"number": 4.812, "median_distance_angstrom": 1.83}}, "Ge": {"O": {"number": 4.382, "median_distance_angstrom": 1.776}}, "O": {"Al": {"number": 0.192, "median_distance_angstrom": 1.83}, "Ge": {"number": 0.832, "median_distance_angstrom": 1.776}, "Ti": {"number": 1.495, "median_distance_angstrom": 1.921}}, "Ti": {"O": {"number": 5.339, "median_distance_angstrom": 1.921}}}, "spectrum": {"note": "Near and below the gap it includes the defect states that so fast a quench leaves.", "photon_energy_ev": [3.2, 3.7, 4.2, 4.7, 5.2, 5.7, 6.2, 6.7, 7.2], "epsilon_2": [0.0, 0.0, 0.037, 0.584, 2.238, 3.777, 4.328, 4.294, 4.276]}, "notes_on_the_results": {"remarks": ["HSE06's highest filled and lowest empty levels at Γ, which may be a defect's, lie 4.14, 4.05, 4.47, 4.49 eV apart in the cells. It puts the six levels on each side of the gap 1.24 eV further apart, on average, than r²SCAN does.", "Tauc's line is fitted to the cells' mean r²SCAN spectrum of independent electrons, raised by that much, where α is 30,000 to 200,000 cm⁻¹. α first reaches 10,000 cm⁻¹ at 4.40 eV and 100,000 cm⁻¹ at 4.90 eV.", "The cells' own indices are 2.087, 2.055, 2.017, 2.074, and those cells' mean density is 3.907 g/cm³."]}, "run_times": ["melt and quench on the learned potential PET-MAD-S 1.6 (with VASP's single points, to correct its pressure), 6 runs (100 to 101 atoms): 8,178 to 10,283 s each on 4 vCPUs (AMD EPYC).", "r²SCAN+rVV10 relaxation in VASP, 6 runs (100 to 101 atoms): 961 to 3,777 s each on 16 vCPUs (AMD EPYC, Intel Xeon).", "r²SCAN response to a field in VASP, 4 runs (100 to 101 atoms): 1,094 to 3,863 s each on 16 vCPUs (AMD EPYC, Intel Xeon).", "r²SCAN+rVV10 force constants in VASP, 4 runs (100 to 101 atoms): 1,515 to 3,940 s each on 16 vCPUs (AMD EPYC).", "r²SCAN+rVV10 elastic constants in VASP, 6 runs (100 to 101 atoms): 1,860 to 4,907 s each on 16 vCPUs (AMD EPYC, Intel Xeon).", "HSE06 levels in VASP, 4 runs (100 to 101 atoms): 213 to 488 s each on 16 vCPUs (AMD EPYC, Intel Xeon).", "r²SCAN optical spectrum in VASP, 4 runs (100 to 101 atoms): 950 to 1,436 s each on 16 vCPUs (AMD EPYC)."]}